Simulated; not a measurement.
{"formula": "MgZrRh4Zn2", "space_group": "P4/mmm", "property": "optical response and colour of a metal", "method": {"name": "r²SCAN", "program": "dft", "known_error": "In our tests on 21 metals, its reflectance near 633 nm missed the measured one by 4 percentage points in the median, but by 19 to 28 in copper, TiN and AuAl₂, and in an earlier test by 38 in VN."}, "notes": ["The spectrum is that of independent particles, without local fields or spin–orbit coupling. The free electrons' damping isn't calculated, but taken as 0.1 eV. The transitions between bands are smeared by 0.1 eV, and their lifetimes, which would smooth peaks and dips, are left out.", "A reflectance is a flat surface's at normal incidence, and the colour is that of its mirror reflection in daylight. They and ε are means over polarisations. The film is free-standing and has that mean ε, and the sunlight is AM1.5G. The sphere is far smaller than the wavelength, and a value for a range is a mean over photon energy. The dip is the lowest clear local minimum from 390 to 750 nm, and its place is only rough.", "The lowest plasmon is taken as the first energy at which ε₁ rises through zero with an ε₂ under 2, or under 5 if that zero is sharp. The strongest peak of energy loss can lie far higher. Over 8 eV ε₁ often grazes zero, so the plasmon can be many eV wide, and another zero could have counted. Its energy hasn't been tested against measurement."], "structure": {"cell": {"a": 4.354, "c": 6.166}, "sites": [["Mg", "1a", 0, 0, 0], ["Zr", "1d", 0.5, 0.5, 0.5], ["Rh", "4i", 0, 0.5, 0.2443], ["Zn", "1b", 0, 0, 0.5], ["Zn", "1c", 0.5, 0.5, 0]], "relaxed_in": "r²SCAN", "starting_structure": "a calculated one from the Open Quantum Materials Database"}, "values": {"unscreened_plasma_energy_of_free_electrons_eV": 4.79, "polarisation_of_plasmon_and_onset": "none, as they are those of the mean ε", "lowest_plasmon_eV": 14.3, "interband_onset_eV": null, "reflectance_percent": {"450 nm": 52, "550 nm": 53, "633 nm": 56, "650 nm": 55}, "permittivity_at_633_nm": {"ε1": 1.9, "ε2": 24}, "dip_in_reflectance": {"wavelength_nm": 740, "reflectance_percent": 51}, "interband_ε2": {"0.5 eV": 38, "0.75 eV": 36, "1 eV": 26, "1.25 eV": 22, "1.5 eV": 21, "2 eV": 23, "3 eV": 15, "5 eV": 8.3}, "colour_CIELAB": {"L*": 78, "a*": 2, "b*": 2, "C*": 3}, "sunlight_absorbed_by_an_opaque_piece_percent": 43, "daylight_through_a_10_nm_film_percent": 22, "width_of_hyperbolic_range_eV": 0.0, "absorption_of_a_small_sphere_in_water_um2_per_um3": {"400 to 700 nm": 13, "700 to 1350 nm": 5.9}, "mean_interband_ε2_from_800_to_2500_nm": 28}, "ground_state": {"method": "r²SCAN", "program": "dft", "energy_above_hull_meV_per_atom": 0, "magnetic_order": "none"}, "notes_on_the_results": {"notes": ["The mean ε₁ first rises through zero at 1.28 eV, but with an ε₂ of 23 that is too damped to count as a plasmon. The lowest zero that is sharp, or has little loss, is the plasmon at 14.30 eV.", "The mean ε₂ of the transitions between bands is already over 1 at 0.3 eV, the lowest energy that is looked at, so no onset is given. A clear window, in which it stays under 1 just above the plasmon, is looked for only where the plasmon lies under 5 eV.", "At 633 nm, by axis, ε is −1.6 + 27i across c and 9.0 + 20i along c. Depending on the polarisation, it reflects 59% across c and 48% along c, a contrast of 11 points.", "The absorption of a small sphere of it in water has no strong, clear peak between 0.5 and 5 eV, but rises to 64 μm² per μm³ by 5 eV. The sphere's plasmon needs ε₁ near −3.5 and a small ε₂.", "From 1.94 eV to 2.36 eV, ε₁ is negative for one polarisation and positive for another, and that is the widest of several such stretches. But to count as hyperbolic it has to be larger in size than ε₂ in both, and no such range is 0.05 eV wide. Within that stretch it comes nearest at 2.16 eV, where ε is −3.5 + 19i across c and 9.3 + 23i along c."]}, "run_times": {"this_property": ["r²SCAN single point with independent-particle optics (8 atoms, 490 k-points, 62 empty bands): 19 min on 4 vCPUs (AMD EPYC)."]}}